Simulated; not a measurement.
{"formula": "HgCdTe2", "space_group": "Pnma", "property": "orbital make-up of the electronic states", "method": {"name": "r²SCAN+rVV10, with Löwdin's projections of the states", "program": "our DFT code", "known_error": "In our tests on 61 crystals, our DFT code and VASP agreed within 0.05 eV on a centre and 1 point on a share nine times in ten, but another choice of orbitals often changes a share by 10 to 60% of itself, and typically moves a centre by 0.1 eV, or by 0.3 for an early metal's d and 0.7 for a metal's p."}, "notes": ["Our DFT code projects the states on free atoms' orbitals, made orthogonal by Löwdin's method, and our own script averages over energy, so counts and shares are approximate.", "A shell's centre is the mean energy of the middle 80% of its filled states, over all its element's atoms, and its marks are the means around their 10% and 90% points. Its count includes its share of the bonds, so a formally empty shell has one too.", "In our tests against measurement (in arXiv:1505.05245 and arXiv:2007.11150), r²SCAN put the d states of Zn and Cd 1.6 to 3.2 eV too high.", "Energies are from the valence-band top, and states are counted down to −17 eV. A shell may have gaps between its marks, so its centre is a mean and needn't be a level. Weight in a distant band can pull a mark far out, and the centre too.", "The shares of the highest filled and the lowest empty state are means over any states that are degenerate with them. Those within 0.3 eV can differ, since a flatter band nearby can outweigh that state.", "These states are calculated without spin–orbit coupling, which would split Hg 5d and Te 5p.", "The remaining notes are on the crystal's structure and ground state.", "Without spin–orbit coupling, a narrow gap in r²SCAN+rVV10 of a compound of Sb, Te, Hg or Tl can be too wide as well as too narrow.", "With spin–orbit coupling a gap in r²SCAN+rVV10 is usually too narrow, so it needn't be nearer the real one than the gap without."], "caution": "Some of these results are doubtful; see the notes after them.", "values": {"filled_shells": {"Hg 5d": {"electrons_per_atom": 10.0, "centre_eV": -6.9, "lower_mark_eV": -7.3, "upper_mark_eV": -6.4}, "Cd 4d": {"electrons_per_atom": 10.0, "centre_eV": -8.6, "lower_mark_eV": -8.8, "upper_mark_eV": -8.4}, "Te 5s": {"electrons_per_atom": 1.9, "centre_eV": -11.02, "lower_mark_eV": -11.5, "upper_mark_eV": -7.0}, "Te 5p": {"electrons_per_atom": 4.9, "centre_eV": -2.14, "lower_mark_eV": -5.2, "upper_mark_eV": -0.8}}, "shares_within_0.3_eV_of_the_valence_band_top_percent": {"Te 5p": 90, "Hg 5d": 5, "Cd 4d": 2, "the rest": 3}, "shares_within_0.3_eV_of_the_conduction_band_bottom_percent": {"Te 5p": 34, "Te 5s": 15, "Hg 5d": 1, "the rest": 50}, "shares_of_the_highest_filled_state_percent": {"Te 5p": 91, "Hg 5d": 5, "Cd 4d": 2, "the rest": 2}, "shares_of_the_lowest_empty_state_percent": {"Te 5p": 27, "Te 5s": 18, "Hg 5d": 1, "the rest": 54}}, "structure": {"cell": {"a": 11.419, "b": 4.554, "c": 12.322}, "sites": [["Hg", "4c", 0.1247, 0.25, 0.1047], ["Cd", "4c", 0.045, 0.25, 0.6333], ["Te", "4c", 0.3547, 0.25, 0.0361], ["Te", "4c", 0.5066, 0.25, 0.6458]], "relaxed_in": "r²SCAN+rVV10", "starting_structure": "a calculated one from the Alexandria database"}, "ground_state": {"method": "r²SCAN+rVV10", "program": "our DFT code", "energy_above_hull_meV_per_atom": 126, "magnetic_order": "none"}, "notes_on_the_results": {"notes": ["The rest of the states lies in shells that aren't named, such as most elements' outer s, or in no orbital, as between the atoms. At the conduction-band bottom it is so large that the named shells are a poor description. Most metals' empty p shells aren't projected on, so their neighbours' counts and shares take in part of that weight.", "The remaining notes are on the crystal's structure and ground state.", "Another structure of this formula, one from the Materials Project in space group R3m, lies 122 meV per atom below the crystal.", "The ground state's band edges weren't searched for again with spin–orbit coupling, so its gap with that may be too wide."]}, "run_times": {"this_property": ["Our DFT code, r²SCAN+rVV10 single point with density of states (16 atoms, 63 k-points, 300-point k-mesh for the density of states): 65 s on 16 vCPUs (AMD EPYC)."]}}